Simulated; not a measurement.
{"formula": "AgTcO4", "space_group": "I4_1/a", "property": "lattice thermal conductivity", "of": {"temperature_K": 300}, "method": {"name": "the phonons' Boltzmann equation with three-phonon, four-phonon and isotope scattering, and wave-like tunnelling between branches, on forces from r²SCAN", "program": "The DFT code, phono3py 4.13 and FourPhonon 1.3, with our own scripts for the force constants", "known_error": "In our test of r²SCAN near 300 K on 7 crystals with such strongly damped phonons, it was typically a factor of 1.4 from the measured value, and mostly too low."}, "notes": ["The conductivity is a mean over directions, for the perfect lattice as it is at 0 K, whether or not that survives to this temperature.", "The force constants were fitted to the forces in 118 randomly displaced supercells, with Born charges found by perturbation theory with r²SCAN.", "The strongest bonds set the cubic forces' share, which says little of a loosely held atom.", "The carriers' medians are weighted by the heat that each mode carries, and that of the free path needn't be the product of the other two. These medians follow whichever modes still carry the heat, so more scattering can raise them.", "Branches are counted from the lowest at each wavevector.", "The phonons' mesh has 810 wavevectors, and a listed mode's share of the heat is that of all its equivalent wavevectors together. The modes nearest Γ also stand for the longer waves that the mesh misses, so their shares, and those of the lowest frequencies, depend on the mesh. The four-phonon rates are sampled at random, so the lifetime and share of a mode that is scattered mostly that way can be far off.", "Tunnelling between branches is in the conductivity, and is left out of the shares of the heat and of the medians.", "Tc is taken as one isotope, and the defects that radioactive decay leaves in a real crystal, which lower its conductivity, are left out.", "Wavevectors q are in the reciprocal axes of the conventional cell.", "The remaining notes are on the crystal's structure and ground state.", "r²SCAN puts Cu's and Ag's filled d levels too high, so such a compound's gap is typically 0.8 to 1.5 eV too narrow, and can close."], "caution": "Some of these results are doubtful; see the notes after them.", "values": {"conductivity_W_per_m_K": 0.93, "conductivity_by_axis_W_per_m_K": {"a": 0.97, "b": 0.97, "c": 0.85}, "isotopically_pure_conductivity_W_per_m_K": 0.93, "conductivity_in_100_nm_grains_W_per_m_K": 0.89, "conductivity_by_axis_within_one_100_nm_grain_W_per_m_K": {"a": 0.93, "b": 0.93, "c": 0.8}, "frequency_below_which_heat_is_carried_in_100_nm_grains_cm-1": {"50%": 61, "90%": 358}, "percent_of_heat_by_the_lowest_three_branches_in_100_nm_grains": 51, "lattice_thermal_diffusivity_mm2_per_s": 0.39, "isochoric_heat_capacity_MJ_per_m3_K": 2.36, "heat_carriers": {"median_free_path_nm": 1.6, "median_speed_km_per_s": 1.5, "median_lifetime_ps": 1.3, "percent_of_heat_capacity_that_carries_half_the_heat": 4.3}, "frequency_below_which_heat_is_carried_cm-1": {"50%": 55, "90%": 354}, "percent_of_heat_by_frequency_cm-1": {"0 to 100": 67, "100 to 200": 13, "200 to 300": 3, "300 to 400": 12, "400 to 500": 0, "500 to 600": 0, "600 to 700": 0, "700 to 800": 0, "800 to 900": 5, "over 900": 1}, "percent_of_heat_by_branch": {"1": 13, "2": 18, "3": 22, "4": 2, "5": 3, "6": 2, "7 to 36": 40}, "modes_that_carry_the_most_heat": [{"branch": 3, "at": "q = (1/9, 0, 0)", "equivalent_wavevectors": 4, "frequency_cm-1": 25, "speed_km_per_s": 3.4, "lifetime_ps": 10, "percent_of_heat": 4.7}, {"branch": 3, "at": "q = (1/9, 0, 1/5)", "equivalent_wavevectors": 8, "frequency_cm-1": 31, "speed_km_per_s": 3.4, "lifetime_ps": 5.2, "percent_of_heat": 3.7}, {"branch": 3, "at": "q = (0, 0, 1/5)", "equivalent_wavevectors": 2, "frequency_cm-1": 19, "speed_km_per_s": 3.4, "lifetime_ps": 16, "percent_of_heat": 2.7}, {"branch": 1, "at": "q = (1/9, 0, 1/5)", "equivalent_wavevectors": 8, "frequency_cm-1": 14, "speed_km_per_s": 1.5, "lifetime_ps": 11, "percent_of_heat": 1.7}, {"branch": 3, "at": "q = (1/9, 1/9, 1/5)", "equivalent_wavevectors": 8, "frequency_cm-1": 39, "speed_km_per_s": 3.3, "lifetime_ps": 2.5, "percent_of_heat": 1.5}, {"branch": 2, "at": "q = (1/9, 1/9, 0)", "equivalent_wavevectors": 4, "frequency_cm-1": 18, "speed_km_per_s": 1.8, "lifetime_ps": 13, "percent_of_heat": 1.4}, {"branch": 2, "at": "q = (1/9, 1/9, 1/5)", "equivalent_wavevectors": 8, "frequency_cm-1": 20, "speed_km_per_s": 1.8, "lifetime_ps": 7.6, "percent_of_heat": 1.4}, {"branch": 3, "at": "q = (1/9, 1/9, 0)", "equivalent_wavevectors": 4, "frequency_cm-1": 33, "speed_km_per_s": 3.2, "lifetime_ps": 3.3, "percent_of_heat": 1.1}], "heat_capacity_weighted_anharmonic_linewidth_percent_of_frequency": 6.9, "cubic_forces_at_classical_thermal_displacements_percent_of_harmonic": 15, "four_phonon_percent_of_heat_carrying_phonons_scattering": 23, "tunnelling_percent_of_conductivity": 31}, "structure": {"origin_choice": 2, "cell": {"a": 5.292, "c": 11.596}, "sites": [["Ag", "4a", 0, 0.25, 0.125], ["Tc", "4b", 0, 0.25, 0.625], ["O", "16f", 0.1358, 0.0168, 0.7085]], "relaxed_in": "r²SCAN", "starting_structure": "a measured one from the Crystallography Open Database"}, "ground_state": {"method": "r²SCAN", "program": "dft", "energy_above_hull_meV_per_atom": 0, "magnetic_order": "none"}, "notes_on_the_results": {"notes": ["The conductivity would be 30% higher without four-phonon scattering, and unchanged in the relaxation-time approximation.", "Our own correction for the longest sound waves, which phono3py's mesh samples poorly, gives 6% of the conductivity.", "The grains' walls are taken to scatter every phonon. The conductivity in grains includes 0.29 W/(m K) of tunnelling, which was calculated again with the walls' scattering added to the modes' widths. The values by axis within one grain include tunnelling.", "Tunnelling isn't calculated again for the mean values without four-phonon scattering and with one isotope of each element, but is held at 0.29 W/(m K).", "By the fitted force constants, the lowest optical mode at Γ is 70 cm⁻¹, moving the atoms mostly perpendicular to c, with 96% of its kinetic energy on Ag; and the lowest mode of the waves that double the cell, at the zone-boundary point q = (0, 0, 1), is 28 cm⁻¹, moving the atoms mostly perpendicular to c, with 41% of its kinetic energy on O, 36% on Tc and 23% on Ag. Under 40 cm⁻¹ the fit can be off by tens of cm⁻¹, and can hide a weak instability. A mode can be low because its atoms are heavy, so these shares needn't show which atom is held most loosely.", "At 300 K its phonons are strongly damped. Heat then also shifts their frequencies, which is left out, and can change the value by a third or more.", "A separate calculation of its harmonic spectrum, by frozen waves, found no imaginary mode at its own wavevectors."]}, "run_times": {"this_property": ["Drawing of randomly displaced supercells: 3 s on 4 vCPUs (AMD EPYC).", "r²SCAN single point, 112 runs: from 7 s (60 atoms, 6 k-points) to 29 s (60 atoms, 24 k-points) on 16 vCPUs (AMD EPYC), summing to 23 min.", "r²SCAN single point, 10 runs (36 atoms): from 14 s (9 k-points) to 23 s (12 k-points) on 4 vCPUs (AMD EPYC), summing to 3.1 min.", "r²SCAN DFPT permittivity and Born charges with their ground state (12 atoms, 5×5×5 k-mesh, further k-points of its own for the field's response): 14 s on 16 vCPUs (AMD EPYC).", "phono3py and FourPhonon, phonon Boltzmann transport with three-phonon scattering and randomly sampled four-phonon processes, after a fit of force constants to given forces (12 atoms, 810 three-phonon q-points): 3.4 min on 16 vCPUs (AMD EPYC).", "Together these used 7.4 vCPU-hours."]}}